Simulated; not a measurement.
{"material": "amorphous Ba₀.₈Hf₀.₂O₁.₂ on 4H-SiC", "family": "amorphous insulators on GaN and silicon carbide", "design": {"channel": "4H-SiC", "host": "Ba", "guest": "Hf", "share": 0.2, "nitrogen": 0}, "what": "one cell of amorphous Ba₀.₈Hf₀.₂O₁.₂", "formula": "Ba32Hf8O48", "method": "Quenched from the melt with the learned potential PET-MAD, which also gave the vibrations, and relaxed with its cell in r²SCAN (our DFT code). The gap with vibrations is from one snapshot, so its difference from the gap at rest is noisy. A gap is at Γ. It passes over one filled level for every 20 anions, and up to as many empty ones that are spread over fewer than ten atoms. Our DFT code is version 0.2.0, and VASP is version 6.6.1, in our patched build r10. PET-MAD gives forces in two ways, as the gradient of its energy and by a quicker direct prediction, which needn't agree with it. This cell was quenched with the gradient, and the glasses in the method's own check against measurements with the direct forces. The optical permittivity is from r²SCAN in VASP.", "check_against_measurements": {"summary": "Barriers for holes were compared with 18 photoemission values from three groups, mostly of simple oxides on GaN. A change of insulator within one group's values was 0.63 eV off, against 1.03 eV for predicting no change, but among the metal oxides alone it was hardly better than predicting no change. Barriers for electrons failed the same check (1.6 eV off, no better than no change), and oxynitrides, the interface's own dipole and the other properties are unchecked.", "properties": {"barrier for holes": {"bar": "missed, with an error in a change of 0.63 eV, where 0.5 was allowed and predicting no change gives 1.03", "least_change_taken_as_resolved": "0.65 eV"}}, "failed": {"barrier for electrons": "an error in a change of 1.63 eV, against a bar of 0.50 and 1.60 for predicting no change"}}, "known_limit": "Against 12 measured cases on GaN and SiC, ten of this method's conduction edges were within about 0.8 eV, as often high as low. MgO's was about 3 eV too low, and that of an oxide of Al and Ti 1.5 eV too high. So a change in the barrier for electrons between insulators was no better than predicting none.", "caveats": ["By our own rule, a cell is partly crystallised if its cations' strongest Bragg peak is over half a perfect crystal's. Glassy ones have 0.15 to 0.4 of it, and some lie between.", "The hybrid's gaps of these glasses can miss those of real films by about 2 eV either way. Silica's is 9.9 eV against a measured 8.9 (Afanas'ev and Stesmans, 2000), and MgO's barriers on GaN are 2.3 eV for holes and 0.1 for electrons, against a measured 1.2 and 2.8 (Supardan and colleagues, 2019)."], "quench_ps": 13.8, "partly_crystallised": false, "density_g_cm3": 5.697, "optical_permittivity_zz": 3.516, "gap_ev": {"r2scan": 2.661, "hse06": 3.548, "dielectric_dependent_pbe0": 4.546, "dielectric_dependent_pbe0_with_vibrations": 4.457}, "cations": {"Ba": {"anions_around": 5.156, "median_bond_angstrom": 2.698}, "Hf": {"anions_around": 4.875, "median_bond_angstrom": 2.015}}, "largest_force_left_ev_angstrom": 0.261, "structure_from_learned_potential": {"lattice_angstrom": [[12.426, 0.0, 0.0], [0.0, 12.426, 0.0], [0.0, 0.0, 12.426]], "sites_fractional": [["Hf", 0.912, 0.104, 0.3859], ["Ba", 0.882, 0.5903, 0.1957], ["Hf", 0.3623, 0.0817, 0.7335], ["O", 0.9082, 0.7372, 0.5342], ["Ba", 0.4949, 0.3356, 0.6143], ["Hf", 0.9794, 0.2432, 0.1727], ["O", 0.0217, 0.4373, 0.8669], ["O", 0.5742, 0.526, 0.5085], ["Ba", 0.4586, 0.3262, 0.922], ["Hf", 0.8409, 0.865, 0.4615], ["Ba", 0.5313, 0.9132, 0.9969], ["Ba", 0.7507, 0.3642, 0.4383], ["O", 0.3854, 0.7406, 0.6739], ["O", 0.3715, 0.2376, 0.7544], ["Ba", 0.373, 0.6145, 0.5139], ["Ba", 0.67, 0.5367, 0.7012], ["O", 0.2147, 0.0445, 0.7975], ["Ba", 0.1279, 0.1909, 0.9186], ["O", 0.6615, 0.286, 0.0642], ["O", 0.9305, 0.7388, 0.0665], ["O", 0.966, 0.9675, 0.4724], ["O", 0.0763, 0.8145, 0.7792], ["Ba", 0.4101, 0.6482, 0.1071], ["Hf", 0.6899, 0.8953, 0.2461], ["O", 0.592, 0.249, 0.4002], ["Ba", 0.2314, 0.8821, 0.9269], ["Ba", 0.3807, 0.6226, 0.835], ["O", 0.0383, 0.1127, 0.2868], ["O", 0.4255, 0.9772, 0.8403], ["Hf", 0.0284, 0.6343, 0.4969], ["O", 0.0202, 0.6001, 0.3455], ["Ba", 0.5546, 0.8753, 0.7085], ["Ba", 0.1666, 0.4539, 0.0646], ["O", 0.4904, 0.4591, 0.1153], ["Ba", 0.4691, 0.0871, 0.455], ["O", 0.8526, 0.2244, 0.2887], ["O", 0.4078, 0.7274, 0.3299], ["Ba", 0.2189, 0.8433, 0.6346], ["O", 0.8131, 0.6571, 0.8036], ["O", 0.6994, 0.9083, 0.8573], ["O", 0.0419, 0.4933, 0.5625], ["O", 0.3647, 0.8785, 0.1283], ["Ba", 0.7586, 0.0877, 0.9324], ["Ba", 0.8605, 0.3729, 0.9528], ["O", 0.3129, 0.2192, 0.3528], ["O", 0.1301, 0.0041, 0.0435], ["O", 0.5817, 0.7901, 0.1942], ["O", 0.7387, 0.9021, 0.5704], ["Ba", 0.1924, 0.6978, 0.2744], ["O", 0.2601, 0.5161, 0.2697], ["Ba", 0.0263, 0.6501, 0.8953], ["Ba", 0.0348, 0.0596, 0.6814], ["O", 0.6928, 0.4738, 0.266], ["O", 0.3168, 0.4201, 0.522], ["O", 0.2333, 0.6523, 0.0001], ["O", 0.8675, 0.1064, 0.7742], ["O", 0.7887, 0.9996, 0.3491], ["O", 0.2688, 0.3568, 0.9324], ["Ba", 0.963, 0.9368, 0.1146], ["Ba", 0.2482, 0.093, 0.1787], ["O", 0.522, 0.0837, 0.6545], ["O", 0.4943, 0.4627, 0.7776], ["Ba", 0.6692, 0.1637, 0.2292], ["Ba", 0.1593, 0.399, 0.3973], ["Ba", 0.7288, 0.1288, 0.6295], ["Ba", 0.9412, 0.3571, 0.6779], ["O", 0.1691, 0.7024, 0.4893], ["Ba", 0.8664, 0.834, 0.7394], ["O", 0.9498, 0.3972, 0.1381], ["O", 0.737, 0.963, 0.1144], ["O", 0.3087, 0.031, 0.5895], ["Ba", 0.6149, 0.6414, 0.3565], ["O", 0.3212, 0.9636, 0.3438], ["Ba", 0.2222, 0.3871, 0.7264], ["O", 0.5584, 0.9779, 0.2951], ["O", 0.512, 0.7263, 0.9398], ["Hf", 0.4277, 0.8728, 0.2698], ["O", 0.7365, 0.5228, 0.033], ["Ba", 0.4264, 0.381, 0.327], ["O", 0.0994, 0.2398, 0.6977], ["Ba", 0.1917, 0.1011, 0.4491], ["O", 0.1333, 0.2578, 0.1385], ["O", 0.9218, 0.174, 0.0458], ["Hf", 0.6439, 0.4333, 0.1208], ["O", 0.7756, 0.7833, 0.3322], ["O", 0.9072, 0.193, 0.5136], ["Ba", 0.726, 0.7215, 0.9709], ["O", 0.7262, 0.3447, 0.6474]]}, "structure_after_r2scan": {"lattice_angstrom": [[11.835, -0.289, -0.118], [-0.289, 12.724, 0.196], [-0.118, 0.196, 12.767]], "sites_fractional": [["Hf", 0.9089, 0.1502, 0.4087], ["Ba", 0.9347, 0.5767, 0.1739], ["Hf", 0.365, 0.0719, 0.7391], ["O", 0.9539, 0.8083, 0.5368], ["Ba", 0.4864, 0.3288, 0.5695], ["Hf", 0.9999, 0.2424, 0.1905], ["O", 0.0437, 0.4292, 0.8701], ["O", 0.5764, 0.529, 0.4896], ["Ba", 0.4855, 0.3237, 0.8869], ["Hf", 0.8413, 0.9172, 0.499], ["Ba", 0.5601, 0.9041, 0.0085], ["Ba", 0.7475, 0.38, 0.4389], ["O", 0.3798, 0.7416, 0.6443], ["O", 0.3907, 0.2261, 0.7264], ["Ba", 0.3807, 0.6024, 0.497], ["Ba", 0.6586, 0.5375, 0.6791], ["O", 0.225, 0.056, 0.8297], ["Ba", 0.1503, 0.1668, 0.9696], ["O", 0.6586, 0.2806, 0.0425], ["O", 0.943, 0.7035, 0.0225], ["O", 0.9479, 0.0407, 0.5307], ["O", 0.0955, 0.8216, 0.7744], ["Ba", 0.4171, 0.6391, 0.0875], ["Hf", 0.7137, 0.9067, 0.2734], ["O", 0.6326, 0.2003, 0.4618], ["Ba", 0.2451, 0.8795, 0.9334], ["Ba", 0.3773, 0.6314, 0.8112], ["O", 0.0511, 0.1491, 0.3325], ["O", 0.4371, 0.9722, 0.853], ["Hf", 0.9544, 0.7149, 0.4077], ["O", 0.9918, 0.7697, 0.2671], ["Ba", 0.5539, 0.8638, 0.7276], ["Ba", 0.1889, 0.4396, 0.0487], ["O", 0.478, 0.45, 0.0652], ["Ba", 0.4526, 0.0349, 0.4704], ["O", 0.8504, 0.2339, 0.2831], ["O", 0.4348, 0.6863, 0.3135], ["Ba", 0.191, 0.8312, 0.5958], ["O", 0.8089, 0.6362, 0.7963], ["O", 0.7529, 0.899, 0.9039], ["O", 0.8748, 0.5781, 0.3822], ["O", 0.383, 0.8431, 0.1329], ["Ba", 0.7767, 0.0936, 0.9604], ["Ba", 0.8736, 0.3598, 0.9686], ["O", 0.3561, 0.1749, 0.3616], ["O", 0.1419, 0.9794, 0.0713], ["O", 0.6178, 0.7901, 0.2084], ["O", 0.7409, 0.9148, 0.6147], ["Ba", 0.1995, 0.7233, 0.2523], ["O", 0.1988, 0.5267, 0.2433], ["Ba", 0.0463, 0.636, 0.8717], ["Ba", 0.0441, 0.0625, 0.7236], ["O", 0.5954, 0.3774, 0.2688], ["O", 0.2829, 0.3989, 0.4749], ["O", 0.2435, 0.6358, 0.9711], ["O", 0.8732, 0.1753, 0.8046], ["O", 0.7906, 0.0212, 0.3781], ["O", 0.2896, 0.3212, 0.9317], ["Ba", 0.953, 0.8872, 0.0905], ["Ba", 0.2238, 0.0505, 0.2455], ["O", 0.5165, 0.0471, 0.6611], ["O", 0.4606, 0.4687, 0.7379], ["Ba", 0.638, 0.1681, 0.2722], ["Ba", 0.0966, 0.4641, 0.3983], ["Ba", 0.7102, 0.1402, 0.6395], ["Ba", 0.9297, 0.3378, 0.6984], ["O", 0.1087, 0.6643, 0.4385], ["Ba", 0.8762, 0.8198, 0.7574], ["O", 0.9827, 0.3884, 0.1418], ["O", 0.7607, 0.9783, 0.146], ["O", 0.274, 0.0308, 0.6095], ["Ba", 0.6497, 0.6179, 0.3286], ["O", 0.3279, 0.8891, 0.353], ["Ba", 0.2338, 0.3743, 0.7512], ["O", 0.5645, 0.9626, 0.3078], ["O", 0.5178, 0.7297, 0.9259], ["Hf", 0.4527, 0.8372, 0.271], ["O", 0.7392, 0.5176, 0.0984], ["Ba", 0.3548, 0.3553, 0.2831], ["O", 0.1081, 0.2414, 0.6751], ["Ba", 0.1924, 0.198, 0.5045], ["O", 0.168, 0.2477, 0.1663], ["O", 0.9478, 0.1801, 0.0609], ["Hf", 0.6218, 0.4055, 0.12], ["O", 0.7904, 0.8067, 0.3829], ["O", 0.9214, 0.273, 0.498], ["Ba", 0.7294, 0.6827, 0.9653], ["O", 0.7095, 0.3547, 0.644]]}, "run_times": ["r²SCAN and HSE06 on the channel's crystal in our DFT code (8 atoms): 8 s on 16 vCPUs (Intel Xeon).", "melt and quench of the insulator on the channel with PET-MAD, 10 runs (268 atoms): 663 to 1,991 s each on 16 vCPUs (AMD EPYC, Intel Xeon).", "r²SCAN relaxation of the stack in our DFT code, 10 runs (364 atoms): 347 to 569 s each on 16 vCPUs (AMD EPYC, Intel Xeon).", "melt, quench and vibrations of the glass with PET-MAD, on its energy's gradient, 6 runs (88 atoms): 2,661 to 2,761 s each on 4 vCPUs (AMD EPYC).", "r²SCAN relaxation of the glass in our DFT code, 6 runs (88 atoms): 337 to 1,427 s each on 16 vCPUs (AMD EPYC, Intel Xeon).", "levels of the glass in our DFT code, once with HSE06 and twice with dielectric-dependent PBE0, 6 runs (88 atoms): 329 to 604 s each on 16 vCPUs (AMD EPYC)."]}